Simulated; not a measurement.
{"formula": "BaMgSe2", "space_group": "Cmcm", "property": "large polarons", "method": {"name": "r²SCAN+rVV10, by Fröhlich's model and Feynman's solution of it, from the band masses, the Born charges and the vibrations at Γ, with the response to a field in r²SCAN", "program": "dft", "known_error": "In our tests on six simple semiconductors and halides, the electrons' coupling lay within 20% of the value that follows from measurements in five (listed by Devreese, arXiv:cond-mat/0004497) and was half of it in CuCl (whose measured phonon we took from memory), and holes, edges of d or f bands and compounds of Pb, Bi or Po weren't tested."}, "notes": ["The remaining notes are on the crystal's structure and ground state.", "The gap in r²SCAN+rVV10 is typically 20 to 30% too narrow, by our tests."], "caution": "Some of these results are doubtful; see the notes after them.", "structure": {"cell": {"a": 4.306, "b": 14.663, "c": 7.44}, "sites": [["Ba", "4c", 0, 0.3818, 0.25], ["Mg", "4c", 0, 0.1177, 0.25], ["Se", "4a", 0, 0, 0], ["Se", "4c", 0, 0.7117, 0.25]], "relaxed_in": "r²SCAN+rVV10", "starting_structure": "a calculated one, made by putting other elements into a structure from the Materials Project or the Crystallography Open Database and relaxing it with the learned potential PET-OMat"}, "values": {"electron_frohlich_coupling": null, "electron_polaron_binding_meV": null, "electron_polaron_mass_m_e": null, "hole_frohlich_coupling": null, "hole_polaron_binding_meV": null, "hole_polaron_mass_m_e": null, "mean_longitudinal_polar_phonon_meV": null}, "ground_state": {"method": "r²SCAN+rVV10", "program": "dft", "energy_above_hull_meV_per_atom": 28, "magnetic_order": "none"}, "notes_on_the_results": {"notes": ["A vibration at Γ is imaginary, at 34i cm⁻¹, so the crystal would distort. That vibration's kinetic energy is 76% Se and 24% Ba. The model can't be solved with that vibration. ε∞, which doesn't depend on the vibrations, is 4.89."]}, "run_times": {"this_property": ["r²SCAN+rVV10 finite-difference Γ-point phonons with their ground state (8 atoms, 60 k-points): 21 s on 16 vCPUs (AMD EPYC).", "r²SCAN DFPT permittivity and Born charges with their ground state (8 atoms, 60 k-points, further k-points of its own for the field's response): 19 s on 16 vCPUs (AMD EPYC).", "r²SCAN+rVV10 single point with band energies, 2 runs (8 atoms, 48 k-points, bands at 56 k-points): 28 s each on 4 vCPUs (Intel Xeon).", "Together these used 14 vCPU-minutes."]}}